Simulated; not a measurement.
{"formula": "Yb2AmTaO6", "space_group": "P2_1/c", "property": "orbital make-up of the electronic states", "method": {"name": "r²SCAN, with Löwdin's projections of the states", "program": "our DFT code", "known_error": "In our tests on 61 crystals, our DFT code and VASP agreed within 0.05 eV on a centre and 1 point on a share nine times in ten, but another choice of orbitals often changes a share by 10 to 60% of itself, and typically moves a centre by 0.1 eV, or by 0.3 for an early metal's d and 0.7 for a metal's p."}, "notes": ["Our DFT code projects the states on free atoms' orbitals, made orthogonal by Löwdin's method, and our own script averages over energy, so counts and shares are approximate.", "A shell's centre is the mean energy of the middle 80% of its filled states, over all its element's atoms, and its marks are the means around their 10% and 90% points. Its count includes its share of the bonds, so a formally empty shell has one too.", "What a shell has below the lowest energy that is counted, as in the 2s bands of N, O and F, is left out, so its count can be short.", "Energies are from the Fermi level, and states are counted down to −12 eV. A shell may have gaps between its marks, so its centre is a mean and needn't be a level. Weight in a distant band can pull a mark far out, and the centre too.", "In reality the 5f states of Am are much changed by spin–orbit coupling and by correlation, which are left out, so their figures are only a rough guide.", "Densities of states are of both spins, and are converged to about 5%, except beside narrow peaks and in dips. Those at the Fermi level are averaged over about 0.1 eV, so beside a steep edge they take in its tail.", "The rest of the states lies in shells that aren't named, such as most elements' outer s, or in no orbital, as between the atoms. Most metals' empty p shells aren't projected on, so their neighbours' counts and shares take in part of that weight.", "The d shells of Yb and Am are wide enough to take in part of the neighbours' states, so their weight in the filled states and at the Fermi level can be too high.", "These states are calculated without spin–orbit coupling, which would split Ta 5d and Yb 4f.", "The remaining notes are on the crystal's structure and ground state.", "Nearly all the compounds of Am from which the hull is built are copies of like elements' compounds, so a missing competing phase is likelier than usual.", "r²SCAN binds trivalent Yb too weakly, by about 0.6 eV for each Yb atom beyond its usual error, and divalent YbCl₂ by 0.4, in our tests against measurement. It also puts Yb's filled 4f levels too high, which narrows the gap of a compound of divalent Yb or closes it.", "A partly filled 5f shell has several states in r²SCAN, and a calculation can end in one that is up to 0.1 eV per atom above the lowest, with another gap and another ranking of the magnetic orders. In our tests against measurement, r²SCAN bound trivalent americium too weakly, by about 0.8 eV for each Am atom, and tetravalent by 0.4. So it can make americium divalent where it really isn't.", "The ground state's moments on americium are the spins alone, without the orbital moments that spin–orbit coupling brings. In trivalent americium, the usual kind, the orbital moment cancels the spin, so americium may really have no moment.", "r²SCAN puts the filled 5f levels of americium too high and the empty ones too low, which can close a gap, and then makes its magnetic order unreliable.", "r²SCAN can give a metal moments that are too large, or that the real one lacks, and can choose the wrong order."], "caution": "The crystal's structure or ground state is in some doubt; see the notes after the results.", "structure": {"cell": {"a": 5.597, "b": 5.971, "c": 10.015, "beta": 124.95}, "sites": [["Yb", "4e", 0.2424, 0.0491, 0.7311], ["Am", "2a", 0, 0, 0], ["Ta", "2d", 0.5, 0, 0.5], ["O", "4e", 0.1482, 0.0877, 0.2791], ["O", "4e", 0.2409, 0.6636, 0.0416], ["O", "4e", 0.437, 0.2255, 0.0951]], "relaxed_in": "r²SCAN", "starting_structure": "a guess, made by putting other elements into another crystal's structure, with its cell estimated from like compounds, by learned potentials and a fit to DFT's volumes"}, "values": {"filled_shells": {"Yb 5d": {"electrons_per_atom": 0.9, "centre_eV": -5.87, "lower_mark_eV": -7.4, "upper_mark_eV": -3.6}, "Yb 4f": {"electrons_per_atom": 13.6, "centre_eV": -0.65, "lower_mark_eV": -0.9, "upper_mark_eV": -0.3}, "Am 6d": {"electrons_per_atom": 1.0, "centre_eV": -6.01, "lower_mark_eV": -7.5, "upper_mark_eV": -3.6}, "Am 5f": {"electrons_per_atom": 6.6, "centre_eV": -0.72, "lower_mark_eV": -1.9, "upper_mark_eV": -0.3}, "Ta 5d": {"electrons_per_atom": 2.4, "centre_eV": -6.91, "lower_mark_eV": -7.6, "upper_mark_eV": -4.3}, "O 2p": {"electrons_per_atom": 4.9, "centre_eV": -5.52, "lower_mark_eV": -7.3, "upper_mark_eV": -4.2}}, "states_at_the_fermi_level_per_eV_per_atom": 0.86, "mean_states_per_eV_per_atom_in_ranges_from_the_fermi_level": {"−1.5 to 0 eV": 2.26, "−0.3 to 0 eV": 0.76, "0 to 0.3 eV": 0.35, "0 to 1.5 eV": 0.23}, "shares_at_the_fermi_level_percent": {"Yb 4f": 69, "Am 5f": 25, "O 2p": 3, "Ta 5d": 1, "Yb 5d": 1, "the rest": 1}, "states_at_the_fermi_level_per_eV_per_atom_of_its_element": {"Yb 5d": 0.032, "Yb 4f": 2.94, "Am 6d": 0.042, "Am 5f": 2.18, "Ta 5d": 0.086, "O 2p": 0.043}}, "ground_state": {"method": "r²SCAN", "program": "our DFT code", "energy_above_hull_meV_per_atom": 90, "magnetic_order": "ferromagnetic"}, "notes_on_the_results": {"notes": ["Within 1.5 eV of the Fermi level the density of states, per eV and atom and averaged over about 0.1 eV, is highest (8.10) at −0.70 eV. It stays above half of that from −0.83 to −0.58 eV. Unaveraged, it is under 0.002, as in a gap or a very light band, from about +0.18 to +0.93 eV.", "The remaining notes are on the crystal's structure and ground state.", "Another structure of this formula, one built by analogy with a form of Ca₂NdTaO₆, in space group Pc, lies 71 meV per atom below the crystal.", "With an open 4f shell on Yb, the crystal may really have a gap: in our tests r²SCAN left none in NaYbS₂, to which HSE06 gave 2.2 eV.", "Spin–orbit coupling takes the ground state's density of states at the Fermi level from 0.86 to 1.18 per eV per atom. So large a change may come from a sharp peak, and is then unreliable."]}, "run_times": {"this_property": ["Our DFT code, r²SCAN single point with density of states, with its SCF unconverged (20 atoms, 210 k-points, 1,056-point k-mesh for the density of states, spin-polarised): 8.0 min on 16 vCPUs (Intel Xeon).", "Our DFT code, r²SCAN single point with density of states (20 atoms, 210 k-points, 1,056-point k-mesh for the density of states, spin-polarised): 12 min on 32 vCPUs (Intel Xeon).", "Together these used 8.6 vCPU-hours."]}}